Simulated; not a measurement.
{"formula": "NiAuZn4", "space_group": "C2/m", "property": "optical response and colour of a metal", "method": {"name": "r²SCAN", "program": "dft", "known_error": "In our tests on 21 metals, its reflectance near 633 nm missed the measured one by 4 percentage points in the median, but by 19 to 28 in copper, TiN and AuAl₂, and in an earlier test by 38 in VN."}, "notes": ["The spectrum is that of independent particles, without local fields or spin–orbit coupling. The free electrons' damping isn't calculated, but taken as 0.1 eV. The transitions between bands are smeared by 0.1 eV, and their lifetimes, which would smooth peaks and dips, are left out.", "A reflectance is a flat surface's at normal incidence, and the colour is that of its mirror reflection in daylight. They and ε are means over polarisations. The film is free-standing and has that mean ε, and the sunlight is AM1.5G. The sphere is far smaller than the wavelength, and a value for a range is a mean over photon energy. The dip is the lowest clear local minimum from 390 to 750 nm, and its place is only rough.", "The lowest plasmon is taken as the first energy at which ε₁ rises through zero with an ε₂ under 2, or under 5 if that zero is sharp. The strongest peak of energy loss can lie far higher. Over 8 eV ε₁ often grazes zero, so the plasmon can be many eV wide, and another zero could have counted. Its energy hasn't been tested against measurement."], "values": {"unscreened_plasma_energy_of_free_electrons_eV": 7.46, "least_unscreened_plasma_energy_over_polarisations_eV": 6.96, "polarisation_of_plasmon_and_onset": "none, as they are those of the mean ε", "lowest_plasmon_eV": 12.3, "interband_onset_eV": null, "reflectance_percent": {"450 nm": 61, "550 nm": 59, "633 nm": 57, "650 nm": 57}, "permittivity_at_633_nm": {"ε1": -4.3, "ε2": 18}, "dip_in_reflectance": {"wavelength_nm": 630, "reflectance_percent": 57}, "interband_ε2": {"0.5 eV": 67, "0.75 eV": 39, "1 eV": 22, "1.25 eV": 14, "1.5 eV": 12, "2 eV": 18, "3 eV": 14, "5 eV": 5.7}, "plasmonic_quality_−ε1/ε2_at_633_nm": 0.24, "colour_CIELAB": {"L*": 81, "a*": 0, "b*": -3, "C*": 3}, "sunlight_absorbed_by_an_opaque_piece_percent": 29, "daylight_through_a_10_nm_film_percent": 22, "width_of_hyperbolic_range_eV": 0.0, "absorption_of_a_small_sphere_in_water_um2_per_um3": {"400 to 700 nm": 14, "700 to 1350 nm": 4.6}, "mean_interband_ε2_from_800_to_2500_nm": 27}, "structure": {"cell": {"a": 8.61, "b": 3.566, "c": 5.655, "beta": 108.66}, "sites": [["Ni", "2a", 0, 0, 0], ["Au", "2c", 0, 0, 0.5], ["Zn", "4i", 0.334, 0, 0.1508], ["Zn", "4i", 0.3387, 0, 0.6904]], "relaxed_in": "r²SCAN", "starting_structure": "a calculated one from the Alexandria database"}, "ground_state": {"method": "r²SCAN", "program": "dft", "energy_above_hull_meV_per_atom": 49, "magnetic_order": "none"}, "notes_on_the_results": {"notes": ["The free electrons' plasma energy is 7.46 eV (7.7 along b, 7.7 at 48° from c and 7.0 at 29° from a). With the transitions between bands, the lowest plasmon lies at 12.30 eV, where the mean ε₁ rises through zero and ε₂, with the free electrons' part, is 1.6.", "Up to 8 eV, the mean ε₂ of the transitions between bands has a local peak of 19 at 2.2 eV. It is already over 1 at 0.3 eV, the lowest energy that is looked at, so no onset is given. A clear window, in which it stays under 1 just above the plasmon, is looked for only where the plasmon lies under 5 eV.", "At 633 nm, depending on the polarisation, the reflectance runs from 51 to 61%, a contrast of 10 points.", "The absorption of a small sphere of it in water has no strong, clear peak between 0.5 and 5 eV, but rises to 93 μm² per μm³ by 5 eV. The sphere's plasmon needs ε₁ near −3.5 and a small ε₂."]}, "run_times": {"this_property": ["r²SCAN single point with independent-particle optics (6 atoms, 784 k-points, 392-point k-mesh for the optics, 76 bands, k·p interpolation between the k-points): 1.7 min on 4 vCPUs (AMD EPYC)."]}}